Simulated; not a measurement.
{"formula": "Mg2In3Bi", "space_group": "P-1", "property": "plasma frequency and Fermi velocity", "method": {"name": "r²SCAN", "program": "The DFT code and BoltzTraP2 26.3.1", "known_error": "In our tests on 28 metals, its plasma frequencies missed the measured ones by 13% in the median and were mostly too high, most of all in the magnets Fe and FeSn, at 1.7 and 2.6 times the measured."}, "notes": ["BoltzTraP2 interpolated the bands from 7646 irreducible k-points. The sums over the Fermi surface are at 300 K, without spin–orbit coupling. The plasma frequency is Drude's, unscreened. All electrons are taken to have one mean free path λ, which isn't calculated. Correlations that make electrons heavier are left out."], "caution": "The crystal's structure or ground state is in some doubt; see the notes after the results.", "structure": {"cell": {"a": 4.645, "b": 6.404, "c": 10.984, "alpha": 76.51, "beta": 84.41, "gamma": 80.91}, "sites": [["Mg", "2i", 0.1716, 0.2739, 0.1022], ["Mg", "2i", 0.2762, 0.0794, 0.8085], ["In", "2i", 0.1902, 0.998, 0.3741], ["In", "2i", 0.2539, 0.3336, 0.5412], ["In", "2i", 0.6204, 0.3583, 0.2941], ["Bi", "2i", 0.28, 0.7307, 0.0785]], "relaxed_in": "r²SCAN", "starting_structure": "a calculated one from the Alexandria database"}, "values": {"plasma_frequency_eV": 4.67, "rms_fermi_velocity_1e5_m_per_s": 7.82, "resistivity_times_mean_free_path_1e-16_ohm_m2": 18.8, "lowest_plasma_frequency_eV": 3.7, "highest_plasma_frequency_eV": 5.26, "resistivity_times_mean_free_path_along_best_axis_1e-16_ohm_m2": 15.0, "resistivity_times_mean_free_path_along_worst_axis_1e-16_ohm_m2": 27.9}, "ground_state": {"method": "r²SCAN", "program": "dft", "energy_above_hull_meV_per_atom": 60, "magnetic_order": "none"}, "notes_on_the_results": {"notes": ["The plasma frequency is 5.26 eV at 9° from [1−10], 4.91 at 28° from a and 3.70 at 20° from the normal to the ab plane, with a root mean square of 4.67. On their own k-mesh, these sums have 0.36 states per eV and atom at the Fermi level.", "The resistivity times λ is 15.0 × 10⁻¹⁶ Ω m² at 9° from [1−10], 17.4 at 29° from a and 27.9 at 10° from [11−1], with a harmonic mean of 18.8.", "The remaining notes are on the crystal's structure and ground state.", "The crystal's relaxation moved far from the starting structure."]}, "run_times": {"this_property": ["r²SCAN single point with band energies, 13 runs (12 atoms, 168 k-points): from 19 s (bands at 127 k-points) to 1.9 min (bands at 1,911 k-points) on 16 vCPUs, summing to 11 min.", "BoltzTraP2, band interpolation and Boltzmann transport, 4 runs (12 atoms, 6 bands): from 4 s (127 irreducible k-points) to 27 s (2,524 irreducible k-points) on 4 vCPUs (AMD EPYC), summing to 42 s.", "BoltzTraP2, band interpolation and Boltzmann transport (12 atoms, 6 bands, 7,646 irreducible k-points): 2.0 min on 32 vCPUs (AMD EPYC).", "Together these used 4.0 vCPU-hours."]}}